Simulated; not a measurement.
{"film": "amorphous In–Ga–Zn oxide (In:Ga:Zn = 1:3:6)", "defect": "one added F", "series": "Added F atoms in amorphous In–Ga–Zn oxide (In:Ga:Zn = 1:3:6), from site to site", "method": "Plane-wave PAW DFT in our DFT code, at the one k-point (¼, ¼, ¼) and at the film's own fixed lattice. r²SCAN found the structures, with the middle of a smooth cutoff at 330 eV in the searches and then at 540 eV. HSE06, DD-PBE0 and HISS are single points at those structures, at 510 eV. DD-PBE0 has 1/ε∞ = 0.288 of exact exchange, by the film's calculated ε∞, and HISS is a double range-separated hybrid. An even number of electrons was relaxed without spin, and then tested for a lower magnetic state in r²SCAN, but not in the hybrids. \"HSE06, relaxed\" is no single point, but has each structure converged again in HSE06. At each charge DFT relaxed starting structures about the site. Where a first round of those gave a form of the wanted sort, with an even number of electrons, a learned potential proposed more. The lowest form of that sort was taken, which needn't be the lowest in the cell. Where hops were searched, it then settled, step by step, into any lower minimum that it reaches with its charge kept, either over less than 0.2 eV or, if that minimum is no hop away, by a way no higher than its lowest hop. The film wasn't annealed about it. Only the ion F⁻ was searched, between the film's atoms or in the place of an O that it pushes out. The first starts lay within about 3.5 Å of the chosen O, and were followed wherever they relaxed to. A formation energy has the Fermi level at the same method's conduction edge, counts F from ½F₂ at rest, and has Kumagai and Oba's correction for a charge's images. The edges are from a 2×2×2 mesh through Γ. Electrons that spread over more than a quarter of the atoms are the band's, and give no value. Atoms' charges and spins, lengths and harmonic wavenumbers are r²SCAN's, the last with all but the defect's own atoms held. A free energy adds the ideal gases, those atoms' modes and an O₂'s spin states, less the chosen O's three modes for each O of the film that those atoms include or replace, and no other change in the film's vibrations or edges. To see whether the glass itself had relaxed, each of r²SCAN's forms was undone and relaxed, which can miss a gain. A form one hop away wasn't, and may include one. It's the end of a hop that was recorded, and others may end lower. In, Ga and Zn count as bonded to O, F or N within 2.65, 2.35 and 2.5 Å, and to Cl within 0.35 more. Two anions are bonded within 2.1 Å, or 2.3 with Cl. A metal's count of O leaves out an added O₂. Its bond to O is broken or made if it passes that length by 0.15 Å on both sides. Coordinates are in Å from the middle of the defect's anions, or from the O that has most of a lone hole, as are a form's distances to the chosen site and to other forms. The film's change leaves out any atom that is added or taken out, with its bonds.", "film's_making": "The film is modelled by 8 cubic, periodic and stoichiometric cells of 154 atoms, with no surface and no hydrogen of their own. A learned potential cooled each from a melt, at 10 K/ps from 1,900 to 700 K, at no pressure. r²SCAN relaxed the cells to zero pressure, though a cube keeps a shear stress of about 1 GPa, and aged them: it put a vacancy (neutral, and +2) or a proton at each O, or a hydride beside each metal atom, relaxed, undid that and relaxed again, and kept any form that was over 0.04 eV lower with no O–O or metal–metal bond. A wider search can still find lower ones. A sputtered or ALD film isn't made so, and its structure may differ.", "known_errors": "At 30 sites of ten such defects in three compositions, r²SCAN's search was repeated with up to twice the starts and other random shakes. Of their 55 forms, 51 kept their energy within 0.05 eV. The other four differed by 0.3 to 0.5 eV (20 to 35% of r²SCAN's mean gap), two each way, so a search can miss a lower form. In cells four times as large, relaxed again in r²SCAN at the lower cutoff and with no new search, 55 formation energies moved by 0.13 eV, and 39 levels by 0.12 (root mean squares; both about 9% of that gap). Those of charged added O, of two holes and of two trapped electrons moved by up to 0.5. At the same structures, 16 r²SCAN levels differed in VASP by 0.04 eV, and 47 formation energies by 0.08 (root mean squares; 3 and 6% of that gap).", "lab_check": "No energy or level of this defect in an amorphous film was compared with a measurement, so those and their trends with composition are unchecked. In crystals, the enthalpies of making ZnF₂ and GaF₃ from their metals' oxides and F₂, with O₂ given off, were compared with measured ones, at 298 K and with r²SCAN's harmonic modes. HSE06's were 2.5% off (0.05 eV for each F; a root mean square), within our bar of 0.2 eV, r²SCAN's and DD-PBE0's 3%, and HISS's 6%. HSE06's gap of amorphous InGaZnO₄ is 21% under measured ones, and DD-PBE0's and HISS's are 8 to 9% over.", "cell": {"atoms": "In7 Ga21 Zn42 O84", "side_Å": 12.53, "film's_density_g/cm³": 5.44}, "site": "cell 1, site 88, an O that was chosen at random, apart from its cell's others", "cell's_gap_eV": {"r²SCAN": 1.19, "HSE06": 2.36, "DD-PBE0": 3.43, "HISS": 3.23, "HSE06, relaxed": 2.4}, "calculated_static_permittivity_in_the_correction": 11.7, "charges": [{"charge": "−1", "starting_structures": "54", "it_is": "a fluoride ion", "its_anions": [{"atom": "F", "its_metals_(and_how_many_O_each_has)": "Zn at 2.11 Å (4 O), In at 2.15 Å (4 O), Zn at 2.35 Å (4 O)", "Bader_charge_e": -0.81}], "from_the_chosen_site_Å": 4.97, "film's_change": {"furthest_move": "O by 1.90 Å", "move_over_0.5_Å": "6 O, 1 Zn and 1 Ga", "bonds_broken": "1 In–O, 1 Ga–O and 2 Zn–O", "bonds_made": "2 Ga–O and 1 Zn–O"}, "atoms_within_3.5_Å_xyz": "F 0.00 0.00 0.00; Zn -0.02 -2.11 0.07; In 0.77 2.01 -0.15; Zn -1.45 -0.29 -1.83; O -2.08 1.33 -1.04; O 2.58 0.96 0.05; O -1.43 -2.13 -1.24; O 1.70 -2.10 -0.98; Zn -2.32 1.44 0.91; O -0.33 -1.96 2.11; O -0.75 2.57 1.20; Ga 2.91 -0.72 -0.82; O 0.02 -0.16 -3.20; Zn 0.48 -0.60 3.30; O 0.90 2.39 -2.23", "its_own_atoms'_wavenumbers_cm⁻¹": [379, 229, 152], "formation_energy_eV": {"r²SCAN": -3.72, "HSE06": -3.69, "DD-PBE0": -4.16, "HISS": -4.14, "HSE06, relaxed": -3.72}, "of_which_the_images'_correction_in_r²SCAN_eV": 0.07, "to_add_for_a_free_energy_eV": {"against": "1 bar of F₂"}}], "note_on_the_runs": "A run of rough relaxations has up to four, with the time of all and the steps of the longest.", "run_times": ["rough r²SCAN relaxations of a search, in our DFT code, 17 runs (154 to 155 atoms): 92 to 903 s each on 4 vCPUs (AMD EPYC, Intel Xeon).", "relaxations with a learned potential, and not DFT (155 atoms): 6 s on one shared H100.", "r²SCAN relaxation and single point, in our DFT code (155 atoms): 151 s on 8 vCPUs (AMD EPYC).", "single points in HSE06, DD-PBE0, HISS, with the search for lower states, in our DFT code (155 atoms): 49 s on one H100.", "HSE06 relaxation and single point, in our DFT code (155 atoms): 27 s on one H100.", "r²SCAN force constants by finite differences, in our DFT code, 2 runs (154 to 155 atoms): 146 to 196 s each on 8 vCPUs (AMD EPYC).", "the molecule F₂ in each method, with its modes, in our DFT code (2 atoms): 238 s on 8 vCPUs (AMD EPYC 9755).", "rough r²SCAN relaxations of a search, in our DFT code (154 atoms): 11 s on one H200.", "r²SCAN relaxation and single point, in our DFT code (154 atoms): 17 s on one H200.", "single points in HSE06, DD-PBE0, HISS, with the search for lower states, in our DFT code (154 atoms): 40 s on one H200.", "HSE06 relaxation and single point, in our DFT code (154 atoms): 32 s on one H200.", "single points in r²SCAN, HSE06, DD-PBE0, HISS, with the search for lower states, in our DFT code (154 atoms): 99 s on one H200.", "single points in HSE06, with the search for lower states, in our DFT code (154 atoms): 35 s on one H200."]}